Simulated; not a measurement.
{"formula": "Ca6Cu2N", "space_group": "P2_1/c", "property": "Bader charges", "method": {"name": "r²SCAN, with Bader's analysis of the density", "program": "our DFT code", "known_error": "In our tests on over 100 crystals, our DFT code's and VASP's mean charges of an element differed by 0.01 e in the median, and by about 0.3 e at most, in perchlorates, where our DFT code's match a calculation with all the electrons."}, "notes": ["A Bader charge is not an oxidation state: in a salt it's usually smaller, and in an alloy it also counts how the atoms share the space.", "Our own script averages the atoms' charges, and gives any maximum of the density on a bond between two like atoms of a non-metal or metalloid to those atoms.", "Electrons between the atoms, as in an electride, count as an atom's unless the density has a maximum there."], "structure": {"cell": {"a": 6.791, "b": 7.386, "c": 11.721, "beta": 124.2}, "sites": [["Ca", "4e", 0.1214, 0.0312, 0.2349], ["Ca", "4e", 0.2142, 0.7118, 0.0561], ["Ca", "4e", 0.3502, 0.1663, 0.0542], ["Cu", "4e", 0.2849, 0.0933, 0.7514], ["N", "2a", 0, 0, 0]], "relaxed_in": "r²SCAN", "starting_structure": "a calculated one from the Alexandria database"}, "values": {"mean_charges_e": {"Ca": 1.22, "Cu": -2.62, "N": -2.1}, "mean_basin_volumes_Å3": {"Ca": 18.3, "Cu": 56.0, "N": 21.0}}, "ground_state": {"method": "r²SCAN", "program": "our DFT code", "energy_above_hull_meV_per_atom": 40, "magnetic_order": "none"}, "run_times": {"this_property": ["Our DFT code, r²SCAN single point with Bader charges (18 atoms, 200 k-points): 28 s on 16 vCPUs (AMD EPYC)."]}}